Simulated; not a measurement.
{"formula": "ZrMnGa", "space_group": "Amm2", "property": "Bader charges", "method": {"name": "r²SCAN, with Bader's analysis of the density", "program": "our DFT code", "known_error": "In our tests on over 100 crystals, our DFT code's and VASP's mean charges of an element differed by 0.01 e in the median, and by about 0.3 e at most, in perchlorates, where our DFT code's match a calculation with all the electrons."}, "notes": ["Sites are numbered by element in the order of the structure's list, and are given only where an element's atoms differ by 0.05 e or more.", "A Bader charge is not an oxidation state: in a salt it's usually smaller, and in an alloy it also counts how the atoms share the space.", "Our own script averages the atoms' charges, and gives any maximum of the density on a bond between two like atoms of a non-metal or metalloid to those atoms.", "Electrons between the atoms, as in an electride, count as an atom's unless the density has a maximum there.", "The remaining notes are on the crystal's structure and ground state.", "A non-collinear magnetic order, of which none was calculated, may be lower.", "r²SCAN can give a metal moments that are too large, or that the real one lacks, and can choose the wrong order.", "r²SCAN's large moments on Mn made several metals' volumes over 5% too large in our tests."], "caution": "The crystal's structure or ground state is in some doubt; see the notes after the results.", "structure": {"cell": {"a": 8.489, "b": 5.3, "c": 9.039}, "sites": [["Zr", "4c", 0.1816, 0, 0], ["Zr", "4c", 0.3022, 0, 0.3325], ["Mn", "2a", 0, 0, 0.4977], ["Mn", "2b", 0.5, 0, 0.8327], ["Mn", "4d", 0, 0.2454, 0.2543], ["Ga", "4c", 0.2465, 0, 0.6686], ["Ga", "4e", 0.5, 0.2418, 0.0756]], "relaxed_in": "r²SCAN", "starting_structure": "a calculated one from the Materials Project"}, "values": {"mean_charges_e": {"Zr": 1.14, "Mn": -0.33, "Ga": -0.81}, "charges_of_unlike_sites_e": {"Mn1": -0.39, "Mn2": -0.05, "Mn3": -0.44, "Ga1": -0.85, "Ga2": -0.77}, "mean_basin_volumes_Å3": {"Zr": 16.5, "Mn": 15.8, "Ga": 18.6}}, "ground_state": {"method": "r²SCAN", "program": "our DFT code", "energy_above_hull_meV_per_atom": 47, "magnetic_order": "antiferromagnetic"}, "notes_on_the_results": {"notes": ["The remaining notes are on the crystal's structure and ground state.", "In its magnetic order, a distortion shifts atoms by up to 0.04 Å, which is averaged out in the structure that is given."]}, "run_times": {"this_property": ["Our DFT code, r²SCAN single point with Bader charges (24 atoms, 240 k-points, spin-polarised): 6.1 min on 16 vCPUs (Intel Xeon)."]}}